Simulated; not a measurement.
{"formula": "NaW2O2F9", "space_group": "P2/c", "property": "relaxed structure and formation energy", "method": {"name": "r²SCAN+rVV10", "program": "dft", "known_error": "On layered crystals in our tests, it missed measured formation enthalpies by 0.08 eV per atom and volumes by 1.9% on average; but in 131 F-rich crystals, r²SCAN+rVV10, mostly without a U, made every volume smaller than the measured one, by 6% on average. Its competing phases and elements may have used any of our builds. Put on one zero, their energies agreed within 0.13 meV per atom in nine of ten, but about one magnetic run in fifty ended in another state."}, "notes": ["The values with spin–orbit coupling rest on a further run, with no atom moved. All the others leave it out.", "The hull is built from a list of measured and predicted phases of these elements, in the same method. Most of those were relaxed by a learned potential and then loosely by DFT, which in a few left the potential's cell as it was.", "In our tests the cohesive energies of 22 transition metals missed by 0.4 eV per atom on average, and a compound carries its elements' errors in proportion.", "A label such as F1 counts that element's sites, in the structure's order.", "The formation energy is relative to bcc Na, bcc W, O₂ molecules and F₂ molecules.", "Our list of phases has no other structure of this formula, so none was compared.", "In a wide-gap oxide of Ti, V, Nb, Ta, Mo or W, the gap in r²SCAN+rVV10 is typically 0 to 15% below the measured edge of absorption, by our tests."], "values": {"formation_energy_eV_per_atom": -2.868, "energy_above_hull_meV_per_atom": 0, "cohesive_energy_eV_per_atom": 5.12, "band_gap_eV": 4.71, "gap_is_direct": true, "least_direct_gap_eV": 4.71, "density_g_per_cm3": 4.8, "volume_Å3_per_atom": 14.68, "magnetic_order": "none", "formation_energy_with_spin_orbit_eV_per_atom": -2.859, "band_gap_with_spin_orbit_eV": 4.66, "least_direct_gap_with_spin_orbit_eV": 4.66, "dimensions_of_bonding": 2, "is_polar": false, "nearest_neighbours_Å": {"W–O": 1.68, "W–F": 1.85, "Na–F": 2.25}, "neighbours": {"Na": "7 F at 2.25 to 2.44 Å [distorted NaF₇ pentagonal bipyramid]", "W": "1 O at 1.68 Å and 5 F (4 at 1.85 to 1.89 and 1 at 2.17 Å) [WOF₅ octahedron, uneven bonds, angles 77 to 101°]", "O": "1 W at 1.68 Å", "F1": "2 W at 2.17 Å and 1 Na at 2.38 Å", "F2, F3 and F4": "1 W at 1.87 to 1.89 Å and 1 Na at 2.25 to 2.44 Å", "F5": "1 W at 1.85 Å"}, "shortest_distances_of_other_pairs_Å": {"Na–W": 3.62}, "lowest_mixture_of_other_formulas": [{"formula": "WOF4", "space_group": "I4", "share_of_atoms": 0.571, "formation_energy_eV_per_atom": -2.814, "structure_is_from": "the Materials Project"}, {"formula": "Na2WO2F4", "space_group": "Pbcn", "share_of_atoms": 0.214, "formation_energy_eV_per_atom": -2.852, "structure_is_from": "the Materials Project"}, {"formula": "NaWF7", "space_group": "R3m", "share_of_atoms": 0.214, "formation_energy_eV_per_atom": -2.949, "structure_is_from": "our own calculations"}], "energy_above_that_mixture_meV_per_atom": -16}, "structure": {"cell": {"a": 8.063, "b": 6.48, "c": 8.656, "beta": 114.62}, "sites": [["Na", "2e", 0, 0.1899, 0.25], ["W", "4g", 0.2683, 0.2662, 0.9378], ["O", "4g", 0.4784, 0.3212, 0.0845], ["F", "2e", 0, 0.8224, 0.25], ["F", "4g", 0.149, 0.2253, 0.0826], ["F", "4g", 0.1632, 0.4709, 0.3967], ["F", "4g", 0.2848, 0.0218, 0.4345], ["F", "4g", 0.3088, 0.2843, 0.7433]], "relaxed_in": "r²SCAN+rVV10", "before_relaxation": {"source": "a calculated one from the Open Quantum Materials Database", "space_group": "P2/c", "cell": {"a": 7.76, "b": 6.232, "c": 8.191, "beta": 114.62}, "sites": [["Na", "2e", 0, 0.1807, 0.25], ["W", "4g", 0.2797, 0.2687, 0.9393], ["O", "4g", 0.4994, 0.3308, 0.0967], ["F", "2e", 0, 0.8246, 0.25], ["F", "4g", 0.1587, 0.2213, 0.0955], ["F", "4g", 0.1638, 0.4602, 0.4001], ["F", "4g", 0.2994, 0.0331, 0.4432], ["F", "4g", 0.3186, 0.2802, 0.7294]]}}, "notes_on_the_results": {"notes": ["DFT reaches this structure both by itself and after a learned potential has taken the relaxation's first steps. No distortion of lower symmetry was looked for, except any that an order of spins or orbitals brings, so the crystal may be unstable against one.", "Through its 7 F, Na shares edges with 2 W, and corners with 4 W. Through its 1 O and 5 F, W shares an edge with 1 Na, and corners with 2 Na and 1 W (W–F–W 149°).", "The strongest bonds, judged by their lengths, form layers, and the shortest contact between those is O–O at 2.74 Å.", "No moments survive from a start with parallel spins.", "The band gap is direct, at Γ."]}, "run_times": {"relaxation_and_ground_state": ["The learned potential PET-MAD, first guess at the structure, which DFT may not use (28 atoms): 14 s on 4 vCPUs (AMD EPYC).", "r²SCAN+rVV10 single point, 2 runs (28 atoms, spin-polarised): 8 s (30 k-points) and 10 s (24 k-points) on 16 vCPUs (Intel Xeon).", "r²SCAN+rVV10 single point (28 atoms, 16 k-points): 18 s on 4 vCPUs (Intel Xeon).", "r²SCAN+rVV10 relaxation, 4 runs (28 atoms): from 12 s (24 k-points, 7 steps) to 22 s (100 k-points, 2 steps) on 16 vCPUs (Intel Xeon), summing to 65 s.", "r²SCAN+rVV10 single point with band energies, 2 runs (28 atoms, 24 k-points): 12 s (bands at 21 k-points) and 29 s (bands at 84 k-points) on 16 vCPUs (Intel Xeon).", "r²SCAN+rVV10+SOC single point with band energies (28 atoms, 16 k-points, bands at 13 k-points): 19 s on 16 vCPUs (Intel Xeon).", "Together these used 40 vCPU-minutes."]}}